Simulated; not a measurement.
{"formula": "V3Ge", "space_group": "Pm-3n", "property": "a calculation that gave no result", "of": {"calculation": "quasi-harmonic phonons", "settings": {"functional": "r2SCAN", "axes": false}}, "method": {"name": "quasi-harmonic phonons, for the crystal as relaxed in r²SCAN", "program": "dft"}, "notes": ["Those differ slightly, which adds to the error of any difference between the runs, and can by itself fail a check."], "caution": "Some of these results are doubtful; see the notes after them.", "structure": {"cell": {"a": 4.736}, "sites": [["V", "6c", 0.25, 0, 0.5], ["Ge", "2a", 0, 0, 0]], "relaxed_in": "r²SCAN", "starting_structure": "a measured one from the Crystallography Open Database"}, "ground_state": {"method": "r²SCAN", "program": "dft", "energy_above_hull_meV_per_atom": 0, "magnetic_order": "ferromagnetic", "kind_of_order_is_decided_in_this_method": false}, "notes_on_the_results": {"notes": ["The expansion isn't settled, since in at least one of its runs a moment ended 0.6 μB from its value in the relaxed crystal, because either the moments are delicate or that run settled in another magnetic state.", "The remaining notes are on the crystal's structure and ground state.", "The magnetic order is undecided, since the lowest states are too close to rank with confidence. DFT often gives a metal weak moments that the real one lacks, so this one's may not be real."]}, "run_times": {"this_calculation": ["The learned potential PET-OMat, relaxation, and quasi-harmonic phonons in supercells (8-atom unit cell): 69 s on 4 vCPUs (AMD EPYC).", "r²SCAN single point, 6 runs (8 atoms, 864 k-points, spin-polarised): 20 to 30 s each on 4 vCPUs (AMD EPYC), summing to 2.5 min.", "r²SCAN single point, 10 runs (spin-polarised): from 47 s (16 atoms, 5×5×5 k-mesh) to 3.5 min (32 atoms, 64 k-points) on 16 vCPUs (AMD EPYC), summing to 15 min.", "r²SCAN single point, 7 runs (spin-polarised): from 2.0 min (16 atoms, 128 k-points) to 8.9 min (32 atoms, 64 k-points) on 16 vCPUs (AMD EPYC), summing to 32 min.", "r²SCAN single point (32 atoms, 64 k-points, spin-polarised): 16 min on 32 vCPUs (AMD EPYC).", "Together these used 21 vCPU-hours."]}}